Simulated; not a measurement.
{"formula": "As4S3", "space_group": "Pnma", "property": "relaxed structure and ground state", "method": {"name": "PBE+D3", "program": "dft", "in_general": "The crystal is relaxed with density functional theory in a plane-wave PAW code, using PBE+D3, with spin. That is PBE, a GGA functional, with the D3(BJ) correction for dispersion forces. DFT starts from a learned potential's guess (PET-MAD or PET-OMat) where that lies near the starting structure, and from the starting structure too where the guess goes far. A few collinear magnetic orders are tried wherever a moment survives, and the relaxation keeps the starting symmetry unless such an order lowers it. All this is at 0 K, for perfectly ordered crystals, without zero-point energy, spin–orbit coupling or a Hubbard U.", "caveats": ["Another known form has the same space group, so a measurement may be of that."]}, "structure": {"cell": {"a": 8.85, "b": 7.786, "c": 10.05}, "sites": [["As", "4c", 0.0372, 0.25, 0.0774], ["As", "4c", 0.1597, 0.25, 0.561], ["As", "8d", 0.1394, 0.5878, 0.7731], ["S", "4c", 0.4095, 0.25, 0.6145], ["S", "8d", 0.1676, 0.0315, 0.411]], "relaxed_in": "PBE+D3", "starting_structure": "a measured one from the Crystallography Open Database", "before_relaxation": {"space_group": "Pnma", "cell": {"a": 9.12, "b": 7.99, "c": 10.1}, "sites": [["As", "4c", 0.0188, 0.25, 0.0697], ["As", "4c", 0.1575, 0.25, 0.5587], ["As", "8d", 0.1466, 0.5966, 0.7838], ["S", "4c", 0.3921, 0.25, 0.617], ["S", "8d", 0.1674, 0.0402, 0.4149]]}}, "values": {"volume_Å3_per_atom": 24.73, "density_g_per_cm3": 3.8, "formation_energy_eV_per_atom": -0.07, "band_gap_eV": 1.65, "least_direct_gap_eV": 1.66, "magnetic_order": "none"}, "measured": ["Measured at an unlisted temperature: a = 9.120 Å, b = 7.990 Å and c = 10.100 Å (Journal of the Chemical Society A: Inorganic, Physical, Theoretical, page 1800, 1970; COD 9012835). The relaxed volume is 5.9% smaller. In the measured cell, the relaxed fractional coordinates put every atom within 0.19 Å of its measured place. One As atom's 2 nearest As in the measured crystal lie at a mean of 2.45 Å, and in the relaxed one the same atoms lie at a mean of 2.52 Å. One As atom's 3 nearest S in the measured crystal lie at a mean of 2.22 Å, and in the relaxed one the same atoms lie at a mean of 2.27 Å. Either the calculation or the measurement may be at fault, since published coordinates are often much less sure than the cell."], "notes_on_the_results": {"notes": ["Relaxed As₄S₃: space group Pnma, 28 atoms in the primitive cell, 24.73 Å³ per atom, 3.80 g/cm³", "Neighbours: As1 has 1 S at 2.23 Å and 2 As at 2.51 Å. As2 has 3 S (2 at 2.27 and 1 at 2.28 Å) [AsS₃ trigonal pyramid]. As3 has 1 S at 2.24 Å and 2 As at 2.51 and 2.53 Å. S1 has 2 As at 2.23 and 2.28 Å (107° apart). S2 has 2 As at 2.24 and 2.27 Å (107° apart).", "The strongest bonds, judged by their lengths, form separate As₄S₃ groups, and the shortest contact between those is As–S at 3.32 Å.", "DFT ends in this structure both from the starting structure and from a learned potential's guess.", "Formation energy: −0.070 eV per atom, from grey As (space group R-3m) and orthorhombic S₈ (space group Fddd).", "Magnetism: no moments survive from a start with parallel spins.", "Band gap (PBE+D3): 1.65 eV, indirect, from a point near k = (0, 0.1, 0) to Γ. At their nearest, the two edges' k-points lie 0.08 Å⁻¹ apart. The least direct gap is 1.66 eV, at a point near k = (0, 0.08, 0). Here k is in the reciprocal axes of the conventional cell."]}, "run_times": {"this_calculation": ["PBE+D3 single point, 2 runs (28 atoms, 3×3×3 k-mesh, spin-polarised): 50 to 53 s each on 4 vCPUs (Intel Xeon).", "PBE+D3 relaxation, 3 runs (28 atoms): from 6 s (3×3×3 k-mesh, 2 steps) to 21 s (3×3×3 k-mesh, 11 steps) on 16 vCPUs (AMD EPYC), summing to 39 s.", "PBE+D3 relaxation, 2 runs (28 atoms, 12 k-points): 35 s (5 steps) and 70 s (7 steps) on 4 vCPUs (Intel Xeon).", "PBE+D3 single point with band energies (28 atoms, 3×3×3 k-mesh, bands at 47 k-points): 12 s on 16 vCPUs (AMD EPYC).", "PBE+D3 single point with band energies, 2 runs (28 atoms, 3×3×3 k-mesh): 19 s (bands at 4 k-points) and 28 s (bands at 7 k-points) on 4 vCPUs (Intel Xeon).", "s-dftd3, D3 dispersion energies at several volumes (28 atoms): 1 s on 4 vCPUs (AMD EPYC).", "Together these used 31 vCPU-minutes."]}}